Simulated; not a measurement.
{"formula": "Rb3Ag2MgBr9", "space_group": "P-3m1", "property": "band gap", "method": {"name": "HSE06, without phonons or spin–orbit coupling", "program": "dft", "known_error": "In our tests HSE06 closed several narrow gaps, of up to 0.3 eV, and an optical one of 0.75 eV. A zero can also be false where the real crystal has a lower symmetry."}, "notes": ["The calculation keeps the crystal's symmetry, so it could miss a gap that needs orbitals or charges to order, or atoms to pair."], "caution": "The crystal's structure or ground state is in some doubt; see the notes after the results.", "values": {"band_gap_eV": 0.0}, "structure": {"cell": {"a": 7.524, "c": 9.25}, "sites": [["Rb", "1a", 0, 0, 0], ["Rb", "2d", "1/3", "2/3", 0.3398], ["Ag", "2d", "1/3", "2/3", 0.8353], ["Mg", "1b", 0, 0, 0.5], ["Br", "3e", 0.5, 0, 0], ["Br", "6i", 0.1647, 0.8353, 0.6656]], "relaxed_in": "r²SCAN+rVV10", "starting_structure": "a calculated one from the Alexandria database"}, "ground_state": {"method": "r²SCAN+rVV10", "program": "dft", "energy_above_hull_meV_per_atom": 38, "band_gap_eV": 0.0, "magnetic_order": "none"}, "notes_on_the_results": {"notes": ["The remaining notes are on the crystal's structure and ground state.", "The ground state's Fermi level lies about 0.3 eV below a gap of about 2.6 eV, with 2 holes between them for every 15 atoms.", "By the formula's charges, there are holes on its Ag or its anions, which r²SCAN+rVV10 may spread too far. So the real crystal may have moments or a gap, as most other salts with such holes do in our calculations."]}, "run_times": {"this_property": ["HSE06 single point with band energies (15 atoms, 36 k-points, bands at 3 k-points): 51 s on 16 vCPUs (Intel Xeon).", "HSE06 single point (15 atoms, 36 k-points): 26 s on 16 vCPUs (Intel Xeon).", "Together these used 21 vCPU-minutes."]}}